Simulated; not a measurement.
{"formula": "Ba2CuAuN", "space_group": "P4/mmm", "property": "relaxed structure and formation energy", "method": {"name": "r²SCAN+rVV10", "program": "dft"}, "notes": ["A learned potential took the relaxation's first steps, and DFT finished it. No distortion of lower symmetry was looked for, except any that an order of spins or orbitals brings, so the crystal may be unstable against one.", "The values with spin–orbit coupling rest on a further run, with no atom moved. All the others leave it out.", "The hull is built from a list of measured and predicted phases of these elements, in the same method. Most of those were relaxed by a learned potential and then loosely by DFT, which in a few left the potential's cell as it was.", "In our tests the cohesive energies of 22 transition metals missed by 0.4 eV per atom on average, and a compound carries its elements' errors in proportion.", "The states at the Fermi level are averaged over about 0.1 eV.", "The formation energy is relative to bcc Ba, fcc Cu, fcc Au and N₂ molecules.", "Our list of phases has no other structure of this formula, so none was compared."], "values": {"formation_energy_eV_per_atom": -0.542, "energy_above_hull_meV_per_atom": 74, "cohesive_energy_eV_per_atom": 3.98, "band_gap_eV": 0.0, "states_at_fermi_level_per_eV_per_atom": 0.59, "unenhanced_sommerfeld_coefficient_mJ_per_K2_per_mol_of_atoms": 1.4, "density_g_per_cm3": 7.64, "volume_Å3_per_atom": 23.87, "magnetic_order": "none", "formation_energy_with_spin_orbit_eV_per_atom": -0.534, "band_gap_with_spin_orbit_eV": 0.0, "states_at_fermi_level_with_spin_orbit_per_eV_per_atom": 0.56, "dimensions_of_bonding": 3, "is_polar": false, "nearest_neighbours_Å": {"Cu–N": 1.85, "Ba–N": 2.84, "Ba–Au": 3.39}, "neighbours": {"Ba": "2 N at 2.84 Å (180° apart), 4 Cu at 3.39 Å and 4 Au at 3.39 Å", "Cu": "2 N at 1.85 Å (180° apart) and 8 Ba at 3.39 Å", "Au": "8 Ba at 3.39 Å", "N": "2 Cu at 1.85 Å (180° apart) and 4 Ba at 2.84 Å [NCu₂Ba₄ octahedron]"}, "shortest_distances_of_other_pairs_Å": {"Ba–Ba": 3.71, "Cu–Cu": 3.71, "Au–Au": 3.71}, "lowest_mixture_of_other_formulas": [{"formula": "BaCuN", "space_group": "C2/c", "share_of_atoms": 0.6, "formation_energy_eV_per_atom": -0.521, "structure_is_from": "the Materials Project"}, {"formula": "BaAu", "space_group": "Pnma", "share_of_atoms": 0.4, "formation_energy_eV_per_atom": -0.756, "structure_is_from": "the Materials Project"}], "energy_above_that_mixture_meV_per_atom": 74}, "structure": {"cell": {"a": 5.673, "c": 3.709}, "sites": [["Ba", "2e", 0, 0.5, 0.5], ["Cu", "1a", 0, 0, 0], ["Au", "1c", 0.5, 0.5, 0], ["N", "1b", 0, 0, 0.5]], "relaxed_in": "r²SCAN+rVV10", "before_relaxation": {"source": "a calculated one from the Alexandria database", "space_group": "P4/mmm", "cell": {"a": 5.78, "c": 3.772}, "sites": [["Ba", "2e", 0, 0.5, 0.5], ["Cu", "1a", 0, 0, 0], ["Au", "1c", 0.5, 0.5, 0], ["N", "1b", 0, 0, 0.5]]}}, "notes_on_the_results": {"notes": ["No lower state came from starting with parallel spins. The first, coarse run had moments, which died in the relaxation."], "on_the_method": {"known_error": "On compounds with a large volume per atom in our tests, it missed measured formation enthalpies by 0.06 eV per atom and volumes by 1.7% on average. Its competing phases and elements may have used any of our builds. Put on one zero, their energies agreed within 0.13 meV per atom in nine of ten, but about one magnetic run in fifty ended in another state."}}, "run_times": {"relaxation_and_ground_state": ["The learned potential PET-MAD, first guess at the structure, which DFT may not use (5 atoms): 12 s on 4 vCPUs (AMD EPYC).", "r²SCAN+rVV10 single point, 5 runs (5 atoms): from 7 s (252 k-points, light settings) to 15 s (720 k-points) on 4 vCPUs (Intel Xeon), summing to 64 s.", "r²SCAN+rVV10 relaxation, 2 runs (5 atoms, 300 k-points, spin-polarised, 5 steps): 11 to 24 s each on 16 vCPUs (Intel Xeon).", "r²SCAN+rVV10 single point with band energies (5 atoms, 350 k-points, bands at 188 k-points): 17 s on 4 vCPUs (Intel Xeon).", "r²SCAN+rVV10 single point with density of states (5 atoms, 200 k-points, 1,600-point k-mesh for the density of states): 27 s on 4 vCPUs (Intel Xeon).", "r²SCAN+rVV10+SOC single point with density of states (5 atoms, 200 k-points, 1,600-point k-mesh for the density of states): 34 s on 16 vCPUs (Intel Xeon).", "Together these used 26 vCPU-minutes."]}}